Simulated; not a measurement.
{"formula": "Ti3AuC", "space_group": "P2_1/m", "property": "orbital make-up of the electronic states", "method": {"name": "r²SCAN, with Löwdin's projections of the states", "program": "our DFT code", "known_error": "In our tests on 61 crystals, our DFT code and VASP agreed within 0.05 eV on a centre and 1 point on a share nine times in ten, but another choice of orbitals often changes a share by 10 to 60% of itself, and typically moves a centre by 0.1 eV, or by 0.3 for an early metal's d and 0.7 for a metal's p."}, "notes": ["Our DFT code projects the states on free atoms' orbitals, made orthogonal by Löwdin's method, and our own script averages over energy, so counts and shares are approximate.", "A shell's centre is the mean energy of the middle 80% of its filled states, over all its element's atoms, and its marks are the means around their 10% and 90% points. Its count includes its share of the bonds, so a formally empty shell has one too.", "Energies are from the Fermi level, and states are counted down to −12 eV, or −17 for Ti 3d and C 2p. A shell may have gaps between its marks, so its centre is a mean and needn't be a level. Weight in a distant band can pull a mark far out, and the centre too.", "Densities of states are of both spins, and are converged to about 5%, except beside narrow peaks and in dips. Those at the Fermi level are averaged over about 0.1 eV, so beside a steep edge they take in its tail.", "The rest of the states lies in shells that aren't named, such as most elements' outer s, or in no orbital, as between the atoms. Most metals' empty p shells aren't projected on, so their neighbours' counts and shares take in part of that weight.", "These states are calculated without spin–orbit coupling, which would split Au 5d."], "values": {"filled_shells": {"Ti 3d": {"electrons_per_atom": 2.9, "centre_eV": -1.94, "lower_mark_eV": -5.7, "upper_mark_eV": -0.3}, "Au 5d": {"electrons_per_atom": 9.5, "centre_eV": -5.26, "lower_mark_eV": -6.1, "upper_mark_eV": -3.9}, "C 2p": {"electrons_per_atom": 3.4, "centre_eV": -3.59, "lower_mark_eV": -5.1, "upper_mark_eV": -2.4}}, "states_at_the_fermi_level_per_eV_per_atom": 0.61, "mean_states_per_eV_per_atom_in_ranges_from_the_fermi_level": {"−1.5 to 0 eV": 0.81, "−0.3 to 0 eV": 0.75, "0 to 0.3 eV": 0.67, "0 to 1.5 eV": 0.78}, "shares_at_the_fermi_level_percent": {"Ti 3d": 84, "Au 5d": 3, "C 2p": 2, "the rest": 11}, "states_at_the_fermi_level_per_eV_per_atom_of_its_element": {"Ti 3d": 0.85, "Au 5d": 0.095, "C 2p": 0.063}}, "structure": {"cell": {"a": 6.298, "b": 3.122, "c": 7.361, "beta": 91.96}, "sites": [["Ti", "2e", 0.0923, 0.25, 0.1499], ["Ti", "2e", 0.1572, 0.25, 0.5876], ["Ti", "2e", 0.6376, 0.25, 0.1201], ["Au", "2e", 0.6206, 0.25, 0.6548], ["C", "2e", 0.1376, 0.25, 0.869]], "relaxed_in": "r²SCAN", "starting_structure": "a calculated one from the Alexandria database"}, "ground_state": {"method": "r²SCAN", "program": "our DFT code", "energy_above_hull_meV_per_atom": 92, "magnetic_order": "none"}, "notes_on_the_results": {"notes": ["Within 1.5 eV of the Fermi level the density of states, per eV and atom and averaged over about 0.1 eV, is highest (1.07) at the upper end of that range. Within 1.5 eV of the Fermi level it is lowest (0.52) at the lower end of that range.", "The remaining notes are on the crystal's structure and ground state.", "The crystal lies 92 meV per atom above another structure of this formula, one from Alexandria in space group Pm-3m."]}, "run_times": {"this_property": ["Our DFT code, r²SCAN single point with density of states (10 atoms, 330 k-points, 2,079-point k-mesh for the density of states): 61 s on 16 vCPUs (Intel Xeon)."]}}